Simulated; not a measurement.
{"title": "First ligand exchange, on hydroxylated α-Al₂O₃(0001), with 15.3 bridging OH per nm²: SiHCl₃ binds at O–H and loses Cl as HCl", "sort": "first ligand exchange", "process": "Steps of this sort occur in a precursor's half-cycle of atomic layer deposition. These molecules and this surface are one of many combinations that were calculated for comparison, and need not be a working process.", "equation": "O–H* + SiHCl₃ → O–SiHCl₂* + HCl", "notation": "A star marks what is bound to the surface.", "surface": "hydroxylated α-Al₂O₃(0001), with 15.3 bridging OH per nm²", "molecules": ["SiHCl₃, trichlorosilane (TCS)", "HCl, hydrogen chloride"], "series": [{"series": "on several surfaces: SiHCl₃ binds at X–H and loses Cl as HCl", "what_changes": "the surface", "here": "hydroxylated α-Al₂O₃(0001), with 15.3 bridging OH per nm²"}, {"series": "on hydroxylated α-Al₂O₃(0001), with 15.3 bridging OH per nm²: SiHL₃ binds at O–H and loses L as HL", "what_changes": "the ligand L", "here": "Cl"}, {"series": "on hydroxylated α-Al₂O₃(0001), with 15.3 bridging OH per nm²: a precursor of Si binds at O–H and loses Cl as HCl", "what_changes": "the rest of the precursor", "here": "SiHCl₃"}, {"series": "on hydroxylated α-Al₂O₃(0001), with 15.3 bridging OH per nm²: SiHCl₃ loses one Cl after another, the first as it arrives from the gas", "what_changes": "the number of ligands already lost", "here": 0}], "method": {"slab": "The slab was cut from the bulk crystal, with 4 Al–O₃–Al layers, of which the lowest is held. Each outer Al was replaced by three H. Its back is bare and relaxed. The cell has r²SCAN+rVV10's own lattice constants. For this record DFT relaxed all but the 35 held atoms of the slab's 154 (Al₄₉H₂₁O₈₄), in a periodic cell of 12.58 by 12.58 Å at 120° (1.37 nm²) that is 25 Å high.", "dft": "Plane-wave PAW DFT in our DFT code, with a cutoff of 540 eV (around which the plane waves fade out), the Γ point alone, Gaussian smearing of 0.01 eV and a dipole correction. Each gas is one molecule in a box, at the same cutoff. Structures were converged on r²SCAN+rVV10's own forces, to 0.03 eV/Å unless a doubt says otherwise, by our optimiser, in which a learned potential only chooses the next point. Each energy is then a single point with a search for lower electronic states, magnetic ones included. The values in HSE06-D3(BJ), rev-vdW-DF2, RPBE and ωB97M-V are such single points on r²SCAN+rVV10's structures, and not those methods' own minima or saddles. RPBE has no dispersion term, so can put a state that dispersion binds, as it does a large adsorbed molecule, far too high.", "search": "Paths were searched with the potential PET-MAD (PET-MAD-S 1.6, learned from r²SCAN without spin), with D3(BJ) added. From 18 choices of reacting atoms it relaxed 201 poses with the bonds half made, tried to climb from 35 of them to saddles, and drove the bonds from 20 other starts, and found 31 paths, repeats included. The choices were of these sorts: at an OH bonded to two Al, with that group's own hydrogen; at an OH bonded to two Al, with the proton of a neighbour, an OH bonded to two Al. A second learned potential made 142 further searches for saddles and relaxed 200 poses of the adsorbed gas. 10 of the lowest paths were then tried in DFT. The record gives one that runs downhill from the gas if there is one, and otherwise the lowest, preferring those without side reactions. Each saddle has a negative curvature in DFT, and was followed down on both sides. A lower path, or another reaction altogether, may exist. Any barrier between the gas and the path's start wasn't searched for in DFT.", "zero_point_terms": "They are harmonic, from the vibrations of 13 atoms at and around the reacting bonds, with all the others held. Each is for r²SCAN+rVV10's own states, and needn't suit a method whose value is between others.", "warnings": "The optimiser's points go through the program's interface for dynamics, which can warn of a trajectory's energy whenever the search jumps to an unrelated structure. A real change of electronic state at a given structure shows against its single point, and is then listed as a doubt."}, "known_errors": ["This sort of step missed our check against measurements. Against 4 measured apparent activation energies, of silanes with silica's OH and of water with Al–CH₃, with zero-point terms added, r²SCAN+rVV10 was off by 0.27 eV on average (31% of their mean size), and too low in 2. On the same structures the error was 0.26 eV (30%) in HSE06-D3(BJ), 0.28 eV (33%) in rev-vdW-DF2, 0.48 eV (56%) in RPBE. Of 5 differences over 0.3 eV between those cases, r²SCAN+rVV10 had the right sign in 3, and was off by 0.45 eV (55%) on average. One reference was measured in supercritical CO₂, and one is our slope through two measured rates. No barrier of a metal precursor, or on a nitride, was checked. As a rough test of energies, one molecule's ligand exchanges in r²SCAN+rVV10 released this share of a whole cycle's measured heat, which includes the film's condensation: 72% for Al₂O₃.", "In 97 random steps of this kind, searched with one potential, a second search with twice the tries found a path more than 0.1 eV lower, or one with no barrier, in 16, where barriers averaged 0.9 eV. Three slower ones hadn't ended, and neither search can find a mechanism that wasn't among its routes.", "On our structures, mostly of non-metals, VASP's single points repeated 133 of r²SCAN+rVV10's barriers to 0.008 eV on average (1% of their mean size), and 159 reaction energies to 0.012 eV (1%). A finer k-mesh moved such values by under 0.01 eV on average (under 1%), and by 0.17 eV at most.", "Energies are electronic ones, extrapolated to no smearing, with no zero-point, thermal or entropy terms and no spin–orbit coupling. They hold for this slab and coverage, and the slab's size wasn't varied for this case."], "reacting_bonds": {"site_and_mechanism": "at an OH bonded to two Al, with the proton of a neighbour, an OH bonded to two Al", "bonds_to_form": ["H144–Cl158", "Si155–O128"], "bonds_to_break": ["O124–H144", "Si155–Cl158"], "pairs_that_the_search_drew_together": ["H151–O124"], "bonds_free_to_break_or_stay": ["O128–H151"]}, "outcome": "Three saddles were found on the path. After that the atoms had to be dragged into the product's bonding, and fell out of it when they were let go, so the path's end is no minimum. The path's largest rise is from intermediate 3 to the products apart.", "values": [{"quantity": "barrier", "definition": "The energy of saddle 1 less that of the path's start. It's the path's largest rise from a minimum to a later saddle. In RPBE, another of the path's saddles or minima gives a larger value, which is the one given.", "eV": {"r²SCAN+rVV10": 0.53, "HSE06-D3(BJ)": 0.48, "rev-vdW-DF2": 0.52, "RPBE": 0.91, "ωB97M-V": 0.54}, "agreement": "The slab's 4 methods with dispersion span 0.06 eV, or 11% of r²SCAN+rVV10's value.", "zero_point_term_to_add_eV": {"r²SCAN+rVV10": -0.01}}, {"quantity": "saddle's energy from the gas", "definition": "The energy of saddle 1 less that of the reactants apart. It's negative where the saddle lies below the gas's level. In RPBE, another of the path's saddles or minima gives a larger value, which is the one given.", "eV": {"r²SCAN+rVV10": 0.07, "HSE06-D3(BJ)": -0.1, "rev-vdW-DF2": 0.12, "RPBE": 1.13, "ωB97M-V": 0.04}, "agreement": "The slab's 4 methods with dispersion disagree on the sign, and span 0.22 eV. RPBE, without dispersion, has the same sign as r²SCAN+rVV10.", "zero_point_term_to_add_eV": {"r²SCAN+rVV10": 0.0}}, {"quantity": "largest rise", "definition": "Each method's own largest rise from one state to a later one, between the reactants and the products, among the states that it calculated. In r²SCAN+rVV10 it's from intermediate 3 to the products apart.", "eV": {"r²SCAN+rVV10": 0.67, "HSE06-D3(BJ)": 0.68, "rev-vdW-DF2": 0.63, "RPBE": 1.13, "ωB97M-V": 0.54}, "agreement": "The slab's 4 methods with dispersion span 0.14 eV, or 21% of r²SCAN+rVV10's value.", "zero_point_term_to_add_eV": {"r²SCAN+rVV10": -0.05}}, {"quantity": "adsorption energy", "definition": "The energy of the path's start less that of the reactants apart. It's negative where the gas binds, before it reacts. Only places near the reacting sites were searched.", "eV": {"r²SCAN+rVV10": -0.45, "HSE06-D3(BJ)": -0.57, "rev-vdW-DF2": -0.41, "RPBE": 0.22, "ωB97M-V": -0.5}, "agreement": "The slab's 4 methods with dispersion agree on the sign, and span 0.16 eV, or 36% of r²SCAN+rVV10's value. RPBE, without dispersion, has the opposite sign to r²SCAN+rVV10.", "zero_point_term_to_add_eV": {"r²SCAN+rVV10": 0.01}}, {"quantity": "reaction energy", "definition": "The energy of the products apart less that of the reactants apart. It's negative where the step releases energy. The surface after was relaxed from this path's end, and may not be in its lowest form.", "eV": {"r²SCAN+rVV10": -0.26, "HSE06-D3(BJ)": -0.4, "rev-vdW-DF2": -0.21, "RPBE": 0.5, "ωB97M-V": -0.34}, "agreement": "The slab's 4 methods with dispersion agree on the sign, and span 0.19 eV, or 73% of r²SCAN+rVV10's value. RPBE, without dispersion, has the opposite sign to r²SCAN+rVV10.", "zero_point_term_to_add_eV": {"r²SCAN+rVV10": -0.12}}, {"quantity": "reaction energy to the lowest product found", "definition": "The same equation's energy, to the lowest product of a separate search over sites and conformers, which a learned potential proposed and DFT relaxed. No path to that product was calculated. This case's series take this value. Its route or site, before it relaxed: at an OH bonded to two Al, with the proton of a neighbour, an OH bonded to two Al. In it O114 is bonded to Si155, Al110 and Al100; O128 is bonded to H135, Al109 and Al100; H135 is bonded to O128; Si155 is bonded to H156, O114, Cl159 and Cl158.", "eV": {"r²SCAN+rVV10": -0.51, "HSE06-D3(BJ)": -0.66, "rev-vdW-DF2": -0.46, "RPBE": 0.3, "ωB97M-V": -0.6}, "agreement": "The slab's 4 methods with dispersion agree on the sign, and span 0.20 eV, or 39% of r²SCAN+rVV10's value. RPBE, without dispersion, has the opposite sign to r²SCAN+rVV10."}], "rate_constants": {"about": "log₁₀ of rates in s⁻¹ over one saddle at one site, by harmonic transition-state theory. Each takes its method's energies, and r²SCAN+rVV10's quantum vibrations of the atoms that the zero-point terms cover, with those under 50 cm⁻¹ raised to that. The spread is that of the methods with dispersion. It isn't the whole error, since tunnelling, other paths, anharmonic motion and the other atoms' entropy are left out. None is given where a barrier is too low for the theory, or from a molecule that the method binds by under 3kT. They haven't been checked against measurements, and aren't rates of growth or etching.", "tables": [{"of": "From the gas over saddle 1. It's for a free site and an ideal gas at 1 Torr, and holds while adsorbed molecules mostly desorb again. None is given where they would mostly fill the site. In RPBE another saddle or minimum gives a larger rise, so there the step is probably slower.", "rates": [{"celsius": 100, "log10_per_second": {"r²SCAN+rVV10": -1.1, "HSE06-D3(BJ)": 1.2, "rev-vdW-DF2": -1.7, "RPBE": -14.9, "ωB97M-V": -0.7}, "spread_in_decades": 2.9}, {"celsius": 200, "log10_per_second": {"r²SCAN+rVV10": -0.7, "HSE06-D3(BJ)": 1.1, "rev-vdW-DF2": -1.2, "RPBE": -11.6, "ωB97M-V": -0.4}, "spread_in_decades": 2.3}, {"celsius": 300, "log10_per_second": {"r²SCAN+rVV10": -0.5, "HSE06-D3(BJ)": 1.0, "rev-vdW-DF2": -0.8, "RPBE": -9.4, "ωB97M-V": -0.2}, "spread_in_decades": 1.8}, {"celsius": 400, "log10_per_second": {"r²SCAN+rVV10": -0.2, "HSE06-D3(BJ)": 1.0, "rev-vdW-DF2": -0.6, "RPBE": -7.9, "ωB97M-V": 0.0}, "spread_in_decades": 1.6}]}, {"of": "From the path's start over saddle 1. The molecule can desorb instead, so this doesn't rank gases by how readily they react. In RPBE another saddle or minimum gives a larger rise, so there the step is probably slower. Another stretch of the step rises by more than this barrier, so the whole step can be slower.", "rates": [{"celsius": 100, "log10_per_second": {"r²SCAN+rVV10": 4.7, "HSE06-D3(BJ)": 5.4, "rev-vdW-DF2": 4.8, "RPBE": null, "ωB97M-V": 4.6}, "spread_in_decades": 0.8}, {"celsius": 200, "log10_per_second": {"r²SCAN+rVV10": 6.2, "HSE06-D3(BJ)": 6.8, "rev-vdW-DF2": 6.3, "RPBE": null, "ωB97M-V": 6.1}, "spread_in_decades": 0.7}, {"celsius": 300, "log10_per_second": {"r²SCAN+rVV10": 7.2, "HSE06-D3(BJ)": 7.6, "rev-vdW-DF2": 7.2, "RPBE": null, "ωB97M-V": 7.1}, "spread_in_decades": 0.5}, {"celsius": 400, "log10_per_second": {"r²SCAN+rVV10": 7.9, "HSE06-D3(BJ)": 8.2, "rev-vdW-DF2": 7.9, "RPBE": null, "ωB97M-V": 7.8}, "spread_in_decades": 0.4}]}]}, "notes": ["Where two minima follow each other on the path, the saddle between them wasn't located. They can differ in conformation or in bonding."], "states": {"about": "All of these are r²SCAN+rVV10's, unless a key names another method. An atom's number is its place in the cell, and a bonded neighbour is any atom within about 1.3 times the sum of the covalent radii, which at a saddle can be a mere contact. Energies count from the surface before the step, with any arriving gas far away. An imaginary wavenumber is from DFT's curvature along a direction that the optimiser's model gave, so its size is a lower limit. Stiff vibrations are the harmonic ones above 1300 cm⁻¹, of the atoms around the reacting bonds alone. A slab's gap and edges are those of the whole thin slab at its k-points, surface states and underside included, so they aren't the material's own. Where a molecule has no bound empty level, its LUMO is a state of its box. The dipole is the whole cell's, and is positive where its positive end is on top.", "in_order": [{"state": "the surface before the step", "is": "a minimum", "lengths_Å": {"O124–H144": 0.96, "H151–O124": 2.08, "O128–H151": 0.97}, "stiff_vibrations_per_cm": [3614, 3893], "bonded_neighbours_Å": {"O124": "H144 0.96, Al110 1.82, Al103 1.93", "O128": "H151 0.97, Al109 1.82, Al100 1.93", "H144": "O124 0.96", "H151": "O128 0.97"}, "bader_charges_e": {"O124": -1.44, "O128": -1.5, "H144": 0.57, "H151": 0.62}, "gap_eV": {"r²SCAN+rVV10": 5.0, "HSE06-D3(BJ)": 5.69}, "band_edges_from_the_vacuum_eV": {"r²SCAN+rVV10": {"highest_filled": -5.57, "lowest_empty": -0.57}, "HSE06-D3(BJ)": {"highest_filled": -6.32, "lowest_empty": -0.63}}, "dipole_e_Å": 0.84}, {"state": "the arriving gas", "is": "a molecule of SiHCl₃", "lengths_Å": {"Si155–Cl158": 2.03}, "stiff_vibrations_per_cm": [2303], "bonded_neighbours_Å": {"Si155": "H156 1.47, Cl157 2.03, Cl158 2.03, Cl159 2.03", "Cl158": "Si155 2.03"}, "bader_charges_e": {"Si155": 2.97, "Cl158": -0.77}, "homo_lumo_gap_eV": {"r²SCAN+rVV10": 7.45, "HSE06-D3(BJ)": 8.21}}, {"state": "the path's start", "is": "a minimum", "energy_eV": -0.45, "lengths_Å": {"H144–Cl158": 2.84, "Si155–O128": 3.25, "O124–H144": 0.96, "Si155–Cl158": 2.04, "H151–O124": 2.05, "O128–H151": 0.97}, "stiff_vibrations_per_cm": [2338, 3595, 3886], "bonded_neighbours_Å": {"O124": "H144 0.96, Al110 1.82, Al103 1.93", "O128": "H151 0.97, Al109 1.82, Al100 1.94", "H144": "O124 0.96", "H151": "O128 0.97", "Si155": "H156 1.46, Cl157 2.03, Cl159 2.04, Cl158 2.04", "Cl158": "Si155 2.04"}, "bader_charges_e": {"O124": -1.44, "O128": -1.5, "H144": 0.57, "H151": 0.62, "Si155": 2.96, "Cl158": -0.77, "sum over the atoms from the gas": 0.01}, "gap_eV": {"r²SCAN+rVV10": 4.7, "HSE06-D3(BJ)": 5.6}, "dipole_e_Å": 0.68}, {"state": "saddle 1", "is": "a saddle", "energy_eV": 0.07, "lengths_Å": {"H144–Cl158": 2.37, "Si155–O128": 1.98, "O124–H144": 0.96, "Si155–Cl158": 2.12, "H151–O124": 2.12, "O128–H151": 0.99}, "angles_deg": {"O124–H144–Cl158": 128, "Si155–Cl158–H144": 110, "Cl158–Si155–O128": 87, "H151–O128–Si155": 105}, "imaginary_wavenumber_per_cm": 87, "stiff_vibrations_per_cm": [2262, 3416, 3856], "bonded_neighbours_Å": {"O124": "H144 0.96, Al110 1.81, Al103 1.90", "O128": "H151 0.99, Al109 1.95, Si155 1.98", "H144": "O124 0.96", "H151": "O128 0.99", "Si155": "H156 1.47, O128 1.98, Cl157 2.08, Cl158 2.12, Cl159 2.15", "Cl158": "Si155 2.12"}, "bader_charges_e": {"O124": -1.46, "O128": -1.49, "H144": 0.59, "H151": 0.63, "Si155": 2.98, "Cl158": -0.76}, "gap_eV": {"r²SCAN+rVV10": 5.17, "HSE06-D3(BJ)": 6.18}, "dipole_e_Å": -0.24, "other_bonds_since_the_reactants": "Al100–O128 parted"}, {"state": "intermediate 1", "is": "a minimum", "energy_eV": -0.35, "lengths_Å": {"H144–Cl158": 2.35, "Si155–O128": 1.74, "O124–H144": 0.96, "Si155–Cl158": 2.19, "H151–O124": 2.0, "O128–H151": 1.0}, "other_bonds_since_the_reactants": "Al100–O128 parted"}, {"state": "saddle 2", "is": "a saddle", "energy_eV": -0.09, "lengths_Å": {"H144–Cl158": 2.25, "Si155–O128": 1.7, "O124–H144": 0.97, "Si155–Cl158": 2.23, "H151–O124": 1.25, "O128–H151": 1.26}, "angles_deg": {"O124–H144–Cl158": 128, "Si155–Cl158–H144": 93, "Cl158–Si155–O128": 97, "H151–O128–Si155": 111}, "imaginary_wavenumber_per_cm": 995, "stiff_vibrations_per_cm": [1677, 2160, 3639], "bonded_neighbours_Å": {"O124": "H144 0.97, H151 1.25, Al110 1.89, Al103 2.12", "O128": "Si155 1.70, Al109 2.00, Al100 2.40", "H144": "O124 0.97", "H151": "O124 1.25", "Si155": "H156 1.48, O128 1.70, Cl159 2.17, Cl157 2.18, Cl158 2.23", "Cl158": "Si155 2.23"}, "bader_charges_e": {"O124": -1.39, "O128": -1.59, "H144": 0.61, "H151": 0.64, "Si155": 3.0, "Cl158": -0.76}, "gap_eV": {"r²SCAN+rVV10": 5.42, "HSE06-D3(BJ)": 6.11}, "dipole_e_Å": -0.24, "other_bonds_since_the_reactants": "Al100–O128 parted"}, {"state": "intermediate 2", "is": "a minimum", "energy_eV": -0.46, "lengths_Å": {"H144–Cl158": 2.04, "Si155–O128": 1.65, "O124–H144": 0.99, "Si155–Cl158": 2.31, "H151–O124": 1.01, "O128–H151": 2.31}, "stiff_vibrations_per_cm": [1689, 2112, 2884, 3259], "bonded_neighbours_Å": {"O124": "H144 0.99, H151 1.01, Al110 1.95, Al103 2.09", "O128": "Si155 1.65, Al109 1.87, Al100 2.17", "H144": "O124 0.99", "H151": "O124 1.01", "Si155": "H156 1.49, O128 1.65, Cl157 2.17, Cl159 2.20, Cl158 2.31", "Cl158": "Si155 2.31"}, "bader_charges_e": {"O124": -1.39, "O128": -1.68, "H144": 0.63, "H151": 0.67, "Si155": 3.0, "Cl158": -0.74}, "gap_eV": {"r²SCAN+rVV10": 5.34, "HSE06-D3(BJ)": 6.0}, "dipole_e_Å": -0.28}, {"state": "saddle 3", "is": "a saddle", "energy_eV": -0.42, "lengths_Å": {"H144–Cl158": 1.84, "Si155–O128": 1.63, "O124–H144": 1.03, "Si155–Cl158": 2.67, "H151–O124": 1.0, "O128–H151": 2.29}, "angles_deg": {"O124–H144–Cl158": 153, "Si155–Cl158–H144": 92, "Cl158–Si155–O128": 93, "H151–O128–Si155": 107}, "imaginary_wavenumber_per_cm": 92, "stiff_vibrations_per_cm": [1655, 2146, 2595, 3111], "bonded_neighbours_Å": {"O124": "H151 1.00, H144 1.03, Al110 1.93, Al103 2.06", "O128": "Si155 1.63, Al109 1.88, Al100 2.21", "H144": "O124 1.03", "H151": "O124 1.00", "Si155": "H156 1.49, O128 1.63, Cl157 2.10, Cl159 2.12, Cl158 2.67", "Cl158": "Si155 2.67"}, "bader_charges_e": {"O124": -1.41, "O128": -1.68, "H144": 0.62, "H151": 0.66, "Si155": 3.0, "Cl158": -0.7}, "gap_eV": {"r²SCAN+rVV10": 5.37, "HSE06-D3(BJ)": 6.06}, "dipole_e_Å": -0.27}, {"state": "intermediate 3", "is": "a minimum", "energy_eV": -0.93, "lengths_Å": {"H144–Cl158": 1.6, "Si155–O128": 1.6, "O124–H144": 1.18, "Si155–Cl158": 4.35, "H151–O124": 0.99, "O128–H151": 2.3}, "stiff_vibrations_per_cm": [1490, 2285, 3374], "bonded_neighbours_Å": {"O124": "H151 0.99, H144 1.18, Al110 1.89, Al103 2.04", "O128": "Si155 1.60, Al109 1.88, Al100 2.18", "H144": "O124 1.18, Cl158 1.60", "H151": "O124 0.99", "Si155": "H156 1.47, O128 1.60, Cl159 2.06, Cl157 2.07", "Cl158": "H144 1.60"}, "bader_charges_e": {"O124": -1.41, "O128": -1.68, "H144": 0.56, "H151": 0.65, "Si155": 3.05, "Cl158": -0.69}, "gap_eV": {"r²SCAN+rVV10": 4.95, "HSE06-D3(BJ)": 5.61}, "dipole_e_Å": -0.18}, {"state": "the path's end", "is": "no minimum, but the point to which the atoms were dragged", "energy_eV": -0.5, "lengths_Å": {"H144–Cl158": 1.29, "Si155–O128": 1.59, "O124–H144": 2.88, "Si155–Cl158": 4.74, "H151–O124": 0.97, "O128–H151": 2.3}}, {"state": "the surface after the step", "is": "a minimum", "lengths_Å": {"Si155–O128": 1.59, "H151–O124": 0.97, "O128–H151": 2.31}, "stiff_vibrations_per_cm": [2264, 3687], "bonded_neighbours_Å": {"O124": "H151 0.97, Al110 1.80, Al103 1.90", "O128": "Si155 1.59, Al109 1.88, Al100 2.17", "H151": "O124 0.97", "Si155": "H156 1.47, O128 1.59, Cl159 2.05, Cl157 2.09"}, "bader_charges_e": {"O124": -1.49, "O128": -1.68, "H151": 0.62, "Si155": 3.06}, "gap_eV": {"r²SCAN+rVV10": 5.31, "HSE06-D3(BJ)": 6.03}, "band_edges_from_the_vacuum_eV": {"r²SCAN+rVV10": {"highest_filled": -6.08, "lowest_empty": -0.77}, "HSE06-D3(BJ)": {"highest_filled": -6.85, "lowest_empty": -0.82}}, "dipole_e_Å": 0.45}, {"state": "the leaving gas", "is": "a molecule of HCl", "lengths_Å": {"H144–Cl158": 1.28}, "stiff_vibrations_per_cm": [2972], "bonded_neighbours_Å": {"H144": "Cl158 1.28", "Cl158": "H144 1.28"}, "bader_charges_e": {"H144": 0.29, "Cl158": -0.29}, "homo_lumo_gap_eV": {"r²SCAN+rVV10": 7.77, "HSE06-D3(BJ)": 8.29}}]}, "structures": {"about": "Positions in Å of the reacting groups and the atoms that hold them, with the vacuum along +z. The slab is periodic in its plane, so two bonded atoms may be printed a cell apart. The minima and saddles are r²SCAN+rVV10's.", "the path's start": "Al100 1.79 5.19 11.39; Al103 5.39 8.30 11.39; Al109 3.57 3.13 11.72; Al110 2.67 7.80 11.72; O124 4.21 7.32 12.56; O128 3.17 4.66 12.64; H144 4.37 7.56 13.48; H151 3.92 5.29 12.63; Si155 3.55 4.68 15.86; H156 4.60 4.42 14.89; Cl157 1.99 3.39 15.66; Cl158 2.86 6.60 15.69; Cl159 4.32 4.47 17.74", "saddle 1": "Al100 1.70 5.22 11.30; Al103 5.40 8.29 11.39; Al109 3.61 3.11 11.76; Al110 2.70 7.78 11.72; O124 4.25 7.30 12.51; O128 3.33 4.53 13.06; H144 4.40 7.42 13.45; H151 4.01 5.22 12.87; Si155 3.45 4.23 15.01; H156 4.31 3.10 14.63; Cl157 1.52 3.52 15.33; Cl158 3.31 6.33 15.25; Cl159 4.24 4.04 17.00", "saddle 2": "Al100 1.69 5.22 11.32; Al103 5.43 8.27 11.34; Al109 3.61 3.17 11.76; Al110 2.65 7.79 11.69; O124 4.17 7.10 12.57; O128 3.38 4.76 12.95; H144 4.26 7.35 13.51; H151 3.91 5.88 12.70; Si155 3.37 4.45 14.62; H156 3.52 2.97 14.59; Cl157 1.40 4.09 15.49; Cl158 3.11 6.56 15.27; Cl159 5.34 4.49 15.53", "saddle 3": "Al100 1.73 5.18 11.42; Al103 5.45 8.33 11.33; Al109 3.57 3.12 11.76; Al110 2.65 7.77 11.67; O124 4.26 7.23 12.59; O128 3.19 4.54 12.94; H144 4.07 7.30 13.61; H151 4.61 6.29 12.52; Si155 3.27 4.25 14.54; H156 3.37 2.77 14.67; Cl157 1.46 4.32 15.60; Cl158 3.19 6.84 15.15; Cl159 5.16 4.45 15.49", "the surface after the step": "Al100 1.74 5.20 11.37; Al103 5.40 8.30 11.40; Al109 3.59 3.11 11.73; Al110 2.72 7.78 11.73; O124 4.25 7.38 12.60; O128 3.19 4.57 12.86; H151 4.51 6.45 12.67; Si155 3.30 4.41 14.44; H156 3.45 3.02 14.91; Cl157 1.61 5.13 15.43; Cl159 4.82 5.44 15.36"}, "run_times": ["search for the step's paths with the learned potential PET-MAD and D3(BJ) (159 atoms): 7,854 s on 16 vCPUs (AMD EPYC).", "first guesses at the step's saddles with the learned potential PET-MAD and D3(BJ) (159 atoms): 432 s on 16 vCPUs (AMD EPYC).", "searches for saddles and their ends with a learned potential, and not DFT, 3 runs (159 atoms): 15 to 348 s each on one shared H100.", "turning groups about their bonds, with no energies: 2 s on 4 vCPUs (AMD EPYC).", "relaxations with a learned potential, and not DFT, 2 runs (157 to 159 atoms): 23 to 28 s each on one shared H100.", "checks of the proposed structures with the learned potential PET-MAD and D3(BJ), 2 runs (159 atoms): 30 to 336 s each on 8 vCPUs (AMD EPYC, Intel Xeon).", "r²SCAN+rVV10 relaxation in our DFT code, with the learned potential PET-MAD choosing the steps, 10 runs (154 to 159 atoms): 34 to 88 s each on 16 vCPUs (AMD EPYC, Intel Xeon).", "r²SCAN+rVV10 single point in our DFT code, with a search for lower electronic states, 18 runs (154 to 159 atoms): 46 to 98 s each on 16 vCPUs (AMD EPYC, Intel Xeon).", "r²SCAN+rVV10 relaxation of a molecule in our DFT code, with the learned potential PET-MAD choosing the steps, 2 runs (2 to 5 atoms): 19 s each on 8 vCPUs (AMD EPYC).", "r²SCAN+rVV10 single point of a molecule in our DFT code, with a search for lower electronic states, 2 runs (2 to 5 atoms): 17 to 19 s each on 8 vCPUs (AMD EPYC).", "r²SCAN+rVV10 search for saddles and their ends in our DFT code, with the learned potential PET-MAD choosing the steps (159 atoms): 1,981 s on 16 vCPUs (AMD EPYC).", "search for the lowest product with the learned potential PET-MAD and D3(BJ) (159 atoms): 558 s on 16 vCPUs (AMD EPYC).", "rev-vdW-DF2 single point in our DFT code, with a search for lower electronic states, 2 runs (154 to 157 atoms): 30 to 52 s each on 16 vCPUs (AMD EPYC).", "RPBE single point in our DFT code, with a search for lower electronic states, 2 runs (154 to 157 atoms): 27 s each on 16 vCPUs (AMD EPYC).", "HSE06-D3(BJ) single point in our DFT code, with a search for lower electronic states (157 atoms): 18 s on one H200.", "ωB97M-V single point in our DFT code, with a search for lower electronic states, 2 runs (154 to 157 atoms): 21 to 24 s each on one H200.", "rev-vdW-DF2 single point of a molecule in our DFT code, with a search for lower electronic states, 2 runs (2 to 5 atoms): 14 to 25 s each on 8 vCPUs (AMD EPYC).", "RPBE single point of a molecule in our DFT code, with a search for lower electronic states, 2 runs (2 to 5 atoms): 8 to 15 s each on 8 vCPUs (AMD EPYC).", "HSE06-D3(BJ) single point of a molecule in our DFT code, with a search for lower electronic states, 2 runs (2 to 5 atoms): 17 to 33 s each on 8 vCPUs (AMD EPYC).", "ωB97M-V single point of a molecule in our DFT code, with a search for lower electronic states, 2 runs (2 to 5 atoms): 34 to 119 s each on 8 vCPUs (AMD EPYC).", "HSE06-D3(BJ) single point in our DFT code, with a search for lower electronic states (154 atoms): 18 s on one H100.", "rev-vdW-DF2 single points on 7 structures in our DFT code, with a search for lower electronic states (159 atoms): 298 s on 16 vCPUs (AMD EPYC).", "RPBE single points on 7 structures in our DFT code, with a search for lower electronic states (159 atoms): 258 s on 16 vCPUs (Intel Xeon).", "HSE06-D3(BJ) single points on 7 structures in our DFT code, with a search for lower electronic states (159 atoms): 86 s on one H200.", "ωB97M-V single points on 7 structures in our DFT code, with a search for lower electronic states (159 atoms): 156 s on one H200.", "r²SCAN+rVV10 force constants by finite differences in our DFT code, 8 runs (154 to 159 atoms): 337 to 1,747 s each on 16 vCPUs (AMD EPYC, Intel Xeon).", "r²SCAN+rVV10 force constants by finite differences in our DFT code, 2 runs (2 to 5 atoms): 35 to 127 s each on 8 vCPUs (AMD EPYC)."]}